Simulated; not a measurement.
{"formula": "C15H12O2", "space_group": "P2_1", "property": "refractive index and optical absorption", "method": {"name": "r²SCAN+rVV10 by independent particles, moved to HSE06's gap, without excitons, local fields, phonons or spin–orbit coupling", "program": "dft", "known_error": "In our tests on three crystals of molecules or rare-gas atoms the refractive index was 6 to 9% too high, partly because their relaxed cells are denser than the measured ones."}, "notes": ["The onsets rest on HSE06's gap, which is too narrow in such crystals, and leave out excitons, which lower a real edge and so take back much of that error, or reverse it. In our two tests, that gap lay 0.3 and 0.4 eV above the measured edge of absorption.", "Coordinates of k are in the reciprocal axes of the conventional cell.", "The remaining notes are on the crystal's structure and ground state.", "In a crystal of molecules, the gap in r²SCAN+rVV10 was typically 35 to 45% narrower than by G₀W₀ in our tests."], "structure": {"cell": {"a": 5.493, "b": 7.577, "c": 12.745, "beta": 93.88}, "sites": [["C", "2a", 0.0094, 0, 0.4621], ["C", "2a", 0.0156, 0.9548, 0.268], ["C", "2a", 0.0514, 0.8032, 0.1947], ["C", "2a", 0.0741, 0.0268, 0.8884], ["C", "2a", 0.1119, 0.163, 0.8184], ["C", "2a", 0.1085, 0.9861, 0.5649], ["C", "2a", 0.1132, 0.1221, 0.2171], ["C", "2a", 0.1295, 0.929, 0.3788], ["C", "2a", 0.1318, 0.5288, 0.0535], ["C", "2a", 0.2511, 0.8039, 0.1332], ["C", "2a", 0.2951, 0.6687, 0.0636], ["C", "2a", 0.3319, 0.9025, 0.5862], ["C", "2a", 0.3514, 0.8424, 0.4009], ["C", "2a", 0.3655, 0.1, 0.1818], ["C", "2a", 0.4522, 0.8298, 0.5038], ["H", "2a", -0.0053, 0.1528, 0.1468], ["H", "2a", 0.0093, 0.0405, 0.6281], ["H", "2a", 0.1119, 0.2363, 0.2691], ["H", "2a", 0.1643, 0.566, 0.5537], ["H", "2a", 0.18, 0.4746, 0.7261], ["H", "2a", 0.1653, 0.4225, -0.0007], ["H", "2a", 0.2051, 0.92, 0.8969], ["H", "2a", 0.2726, 0.1619, 0.7734], ["H", "2a", 0.4089, 0.8896, 0.6665], ["H", "2a", 0.3762, 0.2608, 0.4806], ["H", "2a", 0.445, 0.7811, 0.3379], ["H", "2a", 0.4535, 0.6752, 0.0177], ["O", "2a", 0.4214, 0.9403, 0.1397], ["O", "2a", 0.4778, 0.7117, 0.8152]], "relaxed_in": "r²SCAN+rVV10", "starting_structure": "a measured one from the Crystallography Open Database"}, "values": {"refractive_index_at_long_wavelengths": 1.78, "electronic_permittivity": 3.17, "refractive_index_at_589_nm": 1.82, "refractive_index_at_589_nm_by_polarisation": {"at 46° from c": 1.79, "along b": 1.8, "at 42° from a": 1.88}, "birefringence_at_long_wavelengths": 0.087, "birefringence_at_589_nm": 0.095, "abbe_number": 25, "onset_of_direct_absorption_at_1_per_μm_eV": 5.06, "onset_above_band_gap_eV": 0.17, "onset_of_direct_absorption_at_10_per_μm_eV": 5.15, "direct_absorption_at_589_nm_per_μm": 0, "efficiency_of_an_ideal_solar_cell_0.5_μm_thick_by_direct_absorption_percent": 0.0}, "ground_state": {"method": "r²SCAN+rVV10", "program": "dft", "energy_above_hull_meV_per_atom": 177, "magnetic_order": "none"}, "notes_on_the_results": {"notes": ["Every transition is moved up by 0.81 eV, which makes the least direct gap 4.91 eV, as in HSE06. That is also its band gap, to within 0.02 eV.", "The transition across r²SCAN+rVV10's least direct gap, at the zone-boundary point k = (0, 0, 0.5), is weak: its Kane energy 2|p|²/m is 0.07 eV, as a mean over polarisations. The first transition at that point whose mean Kane energy is 1 eV or more lies 0.29 eV higher.", "Some polarisation reaches 1 per μm at 4.95 eV, and at 5.09 eV all of them do, a spread of 0.14 eV. The first polarisation lies at 40° from a and the last at 34° from a, 74° apart.", "Up to 12 eV, the mean ε₂, smoothed by 0.1 eV, has a peak of 6.4 at 6.0 eV.", "The remaining notes are on the crystal's structure and ground state.", "Its volume ends 8% smaller than in the measured structure from which it began. The calculation leaves out thermal and zero-point expansion."]}, "run_times": {"this_property": ["HSE06 single point with band energies (58 atoms, 18 k-points, bands at 8 k-points): 42 s on 16 vCPUs (AMD EPYC).", "r²SCAN+rVV10 single point with independent-particle optics (58 atoms, 36 k-points, 18-point k-mesh for the optics, 217 bands, k·p interpolation between the k-points): 25 s on 16 vCPUs (AMD EPYC).", "r²SCAN+rVV10 single point with independent-particle optics (58 atoms, 36 k-points, 1 k-point for the optics, 85 empty bands): 26 s on 16 vCPUs (AMD EPYC).", "Together these used 25 vCPU-minutes."]}}